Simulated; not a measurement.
{"formula": "Cd2GeSiP4", "space_group": "I-4", "property": "vacancy", "of": {"defect": "P vacancy", "charge": 0}, "method": {"name": "r²SCAN supercell, relaxed in a fixed cell", "program": "dft", "known_error": "In 25 pure metals the vacancy's energy was 0.3 eV from the measured one on average and up to 1.1 eV off, and five vacancies other than O's in compounds with a gap were 0.2 to 1.1 eV too low; no alloy or metallic compound was checked, and of magnetic compounds only two oxides, whose O vacancies were 0.3 and 0.9 eV too high."}, "notes": ["It is in a supercell of 64 atoms that repeats every 11.5 Å.", "In the compound the chemical potential of P is at most its element's, and wherever it is lower, the vacancy costs less by as much.", "Only the neutral defect was calculated, though in a crystal with a gap a charged one may cost less.", "The remaining notes are on the crystal's structure and ground state.", "The gap in r²SCAN is typically 20 to 30% too narrow, by our tests."], "structure": {"cell": {"a": 5.728, "c": 10.65}, "sites": [["Cd", "2a", 0, 0, 0], ["Cd", "2c", 0, 0.5, 0.25], ["Ge", "2b", 0, 0, 0.5], ["Si", "2d", 0, 0.5, 0.75], ["P", "8g", 0.2101, 0.2561, 0.628]], "relaxed_in": "r²SCAN", "starting_structure": "a calculated one from the Open Quantum Materials Database"}, "values": {"formation_energy_with_its_atom_put_in_its_element_eV": 2.54, "the_same_with_no_atom_moved_eV": 2.91, "element_as": "black P (space group Cmce; measured enthalpies usually start from red P or else from white P, which lies higher)", "change_of_net_moment_muB": 1.0}, "ground_state": {"method": "r²SCAN", "program": "dft", "energy_above_hull_meV_per_atom": 0, "magnetic_order": "none"}, "notes_on_the_results": {"notes": ["Relaxing moves the nearest atoms: 1 Si by 0.01 Å outwards; 1 Ge by 0.36 Å inwards; 2 Cd by 0.15 Å outwards on average.", "The crystal's gap in r²SCAN is 1.62 eV, and the vacancy leaves 1.0 electrons in it, about 0.4 eV above the valence band, and 1.0 empty states in it, about 1.1 eV above the valence band.", "A learned potential (PET-OMat) gave DFT its first guess, and found no other low minimum by pushing the atoms around this vacancy. From the undistorted crystal, DFT reached the same energy."]}, "run_times": {"this_property": ["The learned potential PET-OMat, relaxations of a supercell with a vacancy (63 atoms, 1 defect position): 42 s on 16 vCPUs (AMD EPYC).", "r²SCAN relaxation in a fixed cell, 5 runs (9 k-points): from 41 s (63 atoms, 8 steps) to 2.4 min (63 atoms, spin-polarised, 5 steps) on 16 vCPUs, summing to 6.9 min.", "r²SCAN single point, 6 runs (63 atoms, spin-polarised): from 31 s (9 k-points) to 61 s (16 k-points) on 16 vCPUs, summing to 4.5 min.", "r²SCAN single point, 2 runs (8 atoms): 8 s (128 k-points) and 10 s (72 k-points) on 4 vCPUs (Intel Xeon).", "Together these used 3.2 vCPU-hours.", "Its runs, timed or not, include those on the perfect crystal, but not any shared ones behind its element's energy."]}}